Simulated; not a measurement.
{"material": "amorphous SiO₂/largely crystalline HfO₂ with an oxide layer of 75% V and 25% Y", "family": "dipole layers between amorphous silica and largely crystalline hafnia", "design": {"dopant": "V", "codopant": "Y", "share": 25}, "added_cations_1e14_per_cm2": {"V": 5.44, "Y": 1.81}, "method": "Learned potentials made this structure. NEP89 quenched the two films, and PET-MAD relaxed them, and then, with every mass set to 25 u, melted the middle of the stack at 5000 K, held it at 3200 K for 4.5 ps, cooled it to 1400 K in 9 ps and then to 100 K, and relaxed it. r²SCAN at 500 eV (PAW, Γ point, dipole correction) then relaxed it for up to 12 steps, towards 0.12 eV/Å. Atoms tagged 0 stayed where the potentials put them, and those tagged 2 moved as one body. The undoped stacks' and crystalline oxides' values were calculated beforehand in the DFT code, with the same PAW files. A threshold shift is the vacuum step of a blank, which is the same stack with a layer of HfO₂, less this stack's.", "check_against_measurements": "This method missed its check: for six elements, differences between mean shifts were 0.32 V off, where 0.25 was allowed and predicting no change gives 0.44. That supports a large change's direction, and not its size. The other quantities are unchecked. No measured shift was compared for V. Measured with Y alone, in other stacks: −0.14 V for 0.1 nm of its oxide, and −0.22 V for 0.7 nm (Zheng et al., IEEE Transactions on Electron Devices, 2022).", "limits": "There is no silicon channel, gate metal or fixed charge, and the layer was put at the interface by hand. The potentials have no explicit long-range electrostatics. PET-MAD's energies favour large dipoles more than r²SCAN's do, so it probably exaggerates differences between layers. The slab's free faces can set its gap. The melt's height is fixed by an assumed volume for each oxide, which the added thickness mostly repeats.", "note": "This is one small glass. Its step scatters from glass to glass by 0.6 to 1.2 V, depending on the layer, so only the mean of many is a prediction. A state's shares are as the DFT code divides it among the atoms, and another division would give other shares.", "zero_of_the_shifts": "The blank only adds HfO₂ to HfO₂, which should shift nothing, yet its vacuum step lies 0.26 ± 0.05 V from that of the stack with no layer, for an unknown cause. So the zero of these shifts is unsure by about that much, and those from the blank were mostly more negative than the measured ones.", "threshold_shift_of_all_cells_V": {"mean": -0.318, "standard_error": 0.074, "cells": 126, "mean_from_the_stack_with_no_layer": -0.05}, "r2SCAN": {"vacuum_step_hafnia_less_silica_eV": -2.309, "slab_gap_eV": 1.925, "highest_filled_state_shares": {"Si": 0.01, "O": 0.96, "Hf": 0.01, "V": 0.01, "Y": 0.01}, "lowest_empty_state_shares": {"Si": 0.0, "O": 0.25, "Hf": 0.02, "V": 0.72, "Y": 0.0}, "threshold_shift_V": 0.904, "largest_force_left_eV_per_angstrom": 0.084, "dopants": {"V": {"effective_coordination_number": 3.89, "oxygen_bond_angstrom": 1.725, "share_of_its_oxygens_on_Si": 0.09, "share_of_its_oxygens_on_Hf": 0.5}, "Y": {"effective_coordination_number": 5.23, "oxygen_bond_angstrom": 2.294, "share_of_its_oxygens_on_Si": 0.0, "share_of_its_oxygens_on_Hf": 0.67}}, "Si_O_Si_bridges": 47, "oxygens_on_one_Si": 2, "O_O_bonds": 0}, "structure_from_the_learned_potentials": {"cell_angstrom": [10.5, 10.5, 30.0], "elements": "Si O Si O O Si Si O Si O O O O Si O Si O O O O Si O Si O O Si Si Si O O O O Si O O Si O O O Si O O O Si O Si O O O O O O O Si Si O O O O O O O Si Si Si O Si O O Si O O O Hf O O O Hf Hf O Hf O O O O O O O O O O Hf O O O Hf O O O Hf O O O O O Hf O O O Hf O Hf O Hf Hf O Hf O O O O O Hf Hf O Hf Hf O O O Hf O Hf Hf O O Hf O O O Hf O Hf Hf O O V V O V V O O O V V O O O O O Y O O O Y O O O O", "tags": "00001100011011111111101000011110101011010100110101001100111000000000110012211121221212212221111111212211222122122122121112221111221221122122211111111111111111111111111111", "positions_angstrom": [[4.75, 7.036, 8.748], [2.42, 5.132, 6.002], [0.911, 1.338, 6.267], [9.968, 1.146, 5.498], [8.379, 0.682, 12.344], [7.372, 5.664, 9.414], [4.015, 5.354, 6.379], [6.361, 6.863, 8.958], [9.177, 10.267, 5.931], [10.305, 8.166, 10.014], [5.807, 0.54, 12.252], [8.077, 5.046, 8.1], [2.092, 3.942, 12.582], [3.45, 0.827, 10.665], [6.426, 4.645, 10.256], [0.238, 8.279, 11.595], [3.186, 4.506, 10.317], [9.734, 7.259, 12.387], [4.392, 0.867, 9.344], [1.834, 7.827, 11.712], [1.802, 4.701, 9.491], [4.184, 5.686, 7.988], [3.005, 8.45, 10.723], [8.884, 2.545, 8.212], [4.571, 6.675, 5.591], [6.017, 2.934, 6.354], [1.333, 4.062, 6.595], [7.078, 1.326, 11.613], [4.139, 7.379, 10.227], [7.439, 5.456, 12.577], [3.62, 9.824, 11.318], [9.097, 10.41, 7.571], [0.592, 3.67, 11.957], [2.568, 8.235, 5.61], [3.791, 2.17, 11.526], [8.727, 3.839, 7.239], [0.229, 9.866, 12.014], [6.935, 1.178, 9.974], [7.56, 3.459, 6.15], [8.935, 5.869, 11.991], [10.188, 4.301, 6.602], [7.03, 2.889, 12.054], [1.618, 2.688, 5.761], [0.97, 7.788, 8.963], [1.408, 6.238, 9.156], [0.392, 0.784, 11.191], [4.386, 8.223, 7.687], [0.241, 2.093, 12.154], [6.209, 0.022, 7.606], [9.788, 0.797, 10.005], [0.701, 8.116, 7.428], [10.209, 9.089, 5.41], [0.638, 4.001, 10.367], [3.495, 3.756, 11.739], [6.171, 10.5, 5.976], [0.667, 1.459, 7.866], [8.619, 6.03, 10.395], [1.837, 0.916, 10.455], [2.204, 8.775, 9.345], [5.818, 1.536, 5.515], [7.659, 10.104, 5.4], [1.819, 3.884, 8.117], [4.148, 8.184, 6.065], [5.887, 1.155, 8.716], [1.2, 8.951, 6.124], [4.926, 4.071, 5.962], [9.696, 1.158, 8.456], [5.078, 9.391, 5.475], [9.926, 4.664, 12.488], [6.417, 4.369, 11.864], [1.77, 10.483, 6.136], [5.759, 2.565, 7.925], [3.946, 9.368, 18.766], [4.217, 2.484, 24.175], [0.217, 9.487, 22.587], [4.008, 4.153, 20.463], [9.842, 0.67, 15.23], [5.227, 9.405, 20.545], [6.883, 7.734, 23.072], [4.113, 0.643, 20.776], [4.22, 5.982, 24.174], [3.074, 0.734, 24.597], [8.511, 4.39, 17.542], [5.516, 7.732, 24.545], [1.628, 4.558, 17.32], [0.219, 5.986, 22.587], [5.468, 9.486, 22.588], [9.208, 3.896, 20.254], [0.264, 4.234, 24.542], [7.993, 2.484, 22.784], [7.996, 5.984, 22.782], [2.344, 4.458, 19.242], [6.663, 9.697, 19.1], [6.533, 4.247, 20.939], [9.418, 7.792, 20.563], [5.168, 5.884, 20.384], [9.175, 9.601, 18.726], [1.389, 0.687, 20.912], [8.324, 4.234, 24.595], [10.056, 5.786, 20.618], [5.465, 2.485, 22.588], [3.076, 7.735, 24.596], [1.731, 2.52, 19.201], [8.23, 5.94, 19.62], [0.214, 2.483, 22.584], [9.469, 2.483, 24.171], [3.073, 4.234, 24.6], [2.4, 0.988, 17.131], [5.515, 4.233, 24.544], [9.472, 9.483, 24.175], [6.634, 0.822, 20.97], [9.468, 5.983, 24.172], [0.267, 0.735, 24.544], [4.181, 1.781, 16.554], [1.632, 4.234, 23.071], [2.746, 9.485, 22.785], [2.758, 0.745, 19.253], [5.468, 5.983, 22.587], [3.69, 6.036, 18.697], [9.74, 1.667, 18.57], [1.505, 8.065, 20.942], [8.326, 0.736, 24.599], [4.219, 9.484, 24.174], [6.882, 0.734, 23.073], [9.315, 0.695, 20.899], [0.045, 9.493, 20.482], [7.893, 7.961, 19.08], [1.16, 4.203, 20.972], [2.743, 2.485, 22.786], [2.746, 5.983, 22.785], [5.349, 2.451, 20.426], [5.516, 0.736, 24.546], [1.632, 0.733, 23.07], [2.447, 7.733, 19.182], [10.227, 5.735, 15.551], [7.994, 9.484, 22.791], [1.634, 7.734, 23.07], [6.129, 5.089, 18.623], [8.325, 7.731, 24.598], [0.266, 7.735, 24.543], [6.882, 4.234, 23.07], [6.181, 7.622, 17.795], [8.029, 0.754, 19.392], [0.084, 2.366, 20.428], [5.235, 9.156, 14.123], [2.846, 5.859, 15.408], [1.454, 5.912, 16.287], [5.5, 0.209, 13.974], [4.229, 1.209, 14.622], [7.632, 4.315, 19.052], [8.616, 0.141, 14.101], [1.091, 6.098, 19.408], [1.6, 7.328, 17.222], [4.15, 8.124, 16.38], [8.687, 5.804, 16.408], [5.1, 8.984, 17.365], [8.831, 7.152, 17.396], [4.857, 4.412, 12.381], [5.435, 0.053, 16.774], [8.575, 9.063, 14.219], [4.078, 7.656, 20.586], [4.933, 5.772, 16.597], [4.534, 3.683, 16.479], [7.197, 5.821, 15.682], [6.597, 7.691, 20.811], [0.234, 0.352, 17.148], [4.384, 1.937, 18.673], [7.047, 2.56, 19.079], [7.061, 0.715, 14.705], [1.365, 9.615, 18.852]]}, "structure_after_r2SCAN": {"cell_angstrom": [10.5, 10.5, 30.0], "elements": "Si O Si O O Si Si O Si O O O O Si O Si O O O O Si O Si O O Si Si Si O O O O Si O O Si O O O Si O O O Si O Si O O O O O O O Si Si O O O O O O O Si Si Si O Si O O Si O O O Hf O O O Hf Hf O Hf O O O O O O O O O O Hf O O O Hf O O O Hf O O O O O Hf O O O Hf O Hf O Hf Hf O Hf O O O O O Hf Hf O Hf Hf O O O Hf O Hf Hf O O Hf O O O Hf O Hf Hf O O V V O V V O O O V V O O O O O Y O O O Y O O O O", "tags": "00001100011011111111101000011110101011010100110101001100111000000000110012211121221212212221111111212211222122122122121112221111221221122122211111111111111111111111111111", "positions_angstrom": [[4.75, 7.036, 8.748], [2.42, 5.132, 6.002], [0.911, 1.338, 6.267], [9.968, 1.146, 5.498], [8.232, 0.591, 12.331], [7.371, 5.662, 9.409], [4.015, 5.354, 6.379], [6.361, 6.863, 8.958], [9.177, 10.267, 5.931], [10.304, 8.163, 10.014], [5.67, 0.584, 12.258], [8.077, 5.046, 8.1], [2.079, 3.912, 12.575], [3.423, 0.826, 10.628], [6.432, 4.637, 10.259], [0.234, 8.27, 11.59], [3.167, 4.532, 10.316], [9.74, 7.246, 12.391], [4.383, 0.857, 9.324], [1.831, 7.827, 11.712], [1.786, 4.704, 9.483], [4.184, 5.686, 7.988], [3.002, 8.446, 10.72], [8.884, 2.545, 8.212], [4.571, 6.675, 5.591], [6.017, 2.934, 6.354], [1.333, 4.062, 6.595], [6.971, 1.321, 11.613], [4.138, 7.38, 10.229], [7.434, 5.438, 12.589], [3.594, 9.832, 11.306], [9.097, 10.41, 7.571], [0.577, 3.652, 11.948], [2.568, 8.235, 5.61], [3.763, 2.181, 11.475], [8.727, 3.839, 7.239], [0.201, 9.856, 12.011], [6.902, 1.18, 9.988], [7.56, 3.459, 6.15], [8.928, 5.861, 11.997], [10.188, 4.301, 6.602], [6.994, 2.874, 12.076], [1.618, 2.688, 5.761], [0.97, 7.788, 8.963], [1.397, 6.238, 9.157], [0.37, 0.772, 11.188], [4.386, 8.223, 7.687], [0.202, 2.08, 12.156], [6.209, 0.022, 7.606], [9.762, 0.798, 10.01], [0.701, 8.116, 7.428], [10.209, 9.089, 5.41], [0.628, 3.993, 10.365], [3.476, 3.758, 11.714], [6.171, 10.5, 5.976], [0.667, 1.459, 7.866], [8.608, 6.029, 10.407], [1.808, 0.91, 10.447], [2.201, 8.775, 9.347], [5.818, 1.536, 5.515], [7.659, 10.104, 5.4], [1.819, 3.884, 8.117], [4.148, 8.184, 6.065], [5.887, 1.155, 8.716], [1.2, 8.951, 6.124], [4.926, 4.071, 5.962], [9.696, 1.158, 8.456], [5.078, 9.391, 5.475], [9.918, 4.649, 12.49], [6.407, 4.365, 11.861], [1.77, 10.483, 6.136], [5.759, 2.565, 7.925], [3.287, 9.301, 18.659], [3.488, 2.423, 24.074], [-0.513, 9.427, 22.486], [3.325, 4.096, 20.362], [9.53, 0.433, 15.103], [4.544, 9.344, 20.437], [6.154, 7.673, 22.972], [3.425, 0.578, 20.678], [3.49, 5.922, 24.073], [2.344, 0.674, 24.496], [7.858, 4.364, 17.467], [4.786, 7.671, 24.444], [0.994, 4.524, 17.202], [-0.51, 5.925, 22.486], [4.738, 9.426, 22.488], [8.52, 3.849, 20.16], [-0.465, 4.173, 24.441], [7.264, 2.423, 22.683], [7.266, 5.923, 22.681], [1.671, 4.397, 19.131], [5.987, 9.632, 18.999], [5.848, 4.194, 20.838], [8.722, 7.747, 20.476], [4.479, 5.834, 20.276], [8.51, 9.544, 18.636], [0.694, 0.635, 20.806], [7.594, 4.173, 24.494], [9.38, 5.745, 20.512], [4.735, 2.424, 22.487], [2.346, 7.674, 24.495], [1.056, 2.459, 19.09], [7.56, 5.897, 19.53], [-0.516, 2.422, 22.483], [8.739, 2.422, 24.071], [2.343, 4.174, 24.499], [1.799, 0.924, 17.027], [4.785, 4.172, 24.444], [8.742, 9.422, 24.074], [5.939, 0.758, 20.862], [8.739, 5.922, 24.071], [-0.462, 0.674, 24.443], [3.556, 1.769, 16.456], [0.902, 4.173, 22.97], [2.016, 9.424, 22.684], [2.102, 0.698, 19.16], [4.738, 5.923, 22.486], [3.023, 5.984, 18.612], [9.071, 1.612, 18.489], [0.791, 7.987, 20.841], [7.596, 0.675, 24.498], [3.49, 9.423, 24.073], [6.152, 0.673, 22.973], [8.615, 0.643, 20.804], [-0.645, 9.44, 20.38], [7.222, 7.902, 18.979], [0.466, 4.146, 20.862], [2.013, 2.424, 22.685], [2.017, 5.922, 22.684], [4.683, 2.407, 20.324], [4.786, 0.675, 24.445], [0.902, 0.672, 22.969], [1.766, 7.674, 19.088], [9.584, 5.698, 15.446], [7.264, 9.424, 22.69], [0.904, 7.673, 22.97], [5.463, 5.041, 18.529], [7.595, 7.67, 24.498], [-0.463, 7.674, 24.442], [6.152, 4.173, 22.97], [5.49, 7.566, 17.704], [7.35, 0.696, 19.29], [-0.605, 2.315, 20.315], [4.852, 9.221, 14.06], [2.19, 5.847, 15.276], [0.811, 5.88, 16.171], [5.201, 0.262, 13.943], [3.926, 1.302, 14.533], [6.967, 4.266, 18.963], [8.267, -0.039, 14.03], [0.415, 6.032, 19.294], [0.965, 7.281, 17.13], [3.51, 8.14, 16.236], [8.04, 5.752, 16.297], [4.456, 8.959, 17.259], [8.165, 7.078, 17.32], [4.841, 4.404, 12.363], [4.813, 0.048, 16.725], [8.134, 8.88, 14.064], [3.378, 7.605, 20.5], [4.278, 5.751, 16.494], [3.859, 3.678, 16.435], [6.548, 5.768, 15.585], [5.897, 7.623, 20.706], [-0.346, 0.295, 17.084], [3.732, 1.897, 18.584], [6.384, 2.509, 18.982], [6.771, 0.616, 14.732], [0.712, 9.56, 18.766]]}, "run_times": ["melt and quench of 2 cells with the learned potential PET-MAD, 64 runs (170 atoms): 2,615 to 6,395 s each on 4 vCPUs (AMD EPYC, Intel Xeon).", "r²SCAN relaxation, 128 runs (170 atoms): 99 to 728 s each on 16 vCPUs (AMD EPYC, Intel Xeon).", "HSE06 single point, 4 runs (170 atoms): 606 to 1,028 s each on 16 vCPUs (AMD EPYC, Intel Xeon)."]}